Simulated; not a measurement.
{"formula": "AgCuGa2Te2Se2", "space_group": "C2", "property": "point defect", "of": {"defect": "Te vacancy"}, "method": {"name": "r²SCAN+rVV10 supercell at one k-point, searched from several starting structures in PBEsol, corrected for its size, and set against HSE06's band edges", "program": "VASP 6.6.1, with our DFT code for the band edges and the permittivity, and pydefect 0.10.1 for the correction", "known_error": "Seven anion vacancies' levels were 0.6 eV from measured ones on average; formation energies were 0.5 eV off for Schottky and Frenkel pairs, nearly all in halides, and a like calculation of neutral oxygen vacancies was 0.8 eV off."}, "notes": ["Charges from +2 to −2 were calculated, in a supercell of 48 atoms whose images lie 11.1 Å apart. There, at one mean-value k-point, away from Γ, VASP relaxed 13 defect structures with PBEsol, and then, with r²SCAN+rVV10, the best at each charge that the defect held. A relaxation stops, often at its first step in the second functional, once it is predicted to gain under 4 meV more in the first or 8 meV in the second, and that gain is counted. One that runs out of steps may have up to 50 meV left. The size correction (after Kumagai and Oba) uses a static permittivity of 12.0 to 12.6 by axis.", "The remaining notes are on the crystal's structure and ground state.", "r²SCAN+rVV10 puts Cu's and Ag's filled d levels too high, so such a compound's gap is typically 0.6 to 1.1 eV too narrow, and can close.", "With spin–orbit coupling a gap in r²SCAN+rVV10 is usually too narrow, so it needn't be nearer the real one than the gap without."], "caution": "Some of these results are doubtful; see the notes after them.", "structure": {"cell": {"a": 8.38, "b": 11.56, "c": 5.911, "beta": 134.21}, "sites": [["Ag", "2a", 0, 0, 0], ["Cu", "2b", 0, 0.7792, 0.5], ["Ga", "2a", 0, 0.5096, 0], ["Ga", "2b", 0, 0.2717, 0.5], ["Te", "4c", 0.2378, 0.6477, 0.9853], ["Se", "4c", 0.2315, 0.3855, 0.466]], "relaxed_in": "r²SCAN+rVV10", "starting_structure": "a calculated one from the Materials Project"}, "values": {"host_band_gap_eV": 1.19, "stable_charges": null, "transition_levels": [{"charges": "+2/0", "above_valence_band_eV": null, "below_conduction_band_eV": null}, {"charges": "0/-1", "above_valence_band_eV": null, "below_conduction_band_eV": null}, {"charges": "-1/-2", "above_valence_band_eV": null, "below_conduction_band_eV": null}], "formation_energy_with_fermi_level_at_valence_band_top_eV": {"+2": 1.7, "+1": 2.35, "0": null, "-1": null, "-2": 3.36}, "formation_energy_with_fermi_level_in_mid_gap_eV": null, "growth_for_these_energies": {"favours_the_defect": "most", "chemical_potentials_from_elements_at_0_K_eV": {"Te": -0.33}, "in_equilibrium_with": ["the phases into which the crystal would decompose, in its place", "elemental Ag", "solid AgGaTe₂ from the Materials Project", "solid CuGaSe₂ from the Materials Project", "solid GaSe from the Materials Project", "solid CuGaTe₂ from the Materials Project"]}, "opposite_growth": {"chemical_potentials_from_elements_at_0_K_eV": {"Te": 0.0}, "in_equilibrium_with": ["the phases into which the crystal would decompose, in its place", "elemental Te"], "adds_to_formation_energy_eV": 0.33}, "unpaired_electrons": {"+2": 0, "0": 0, "-1": 1, "-2": 0}, "capture_of_a_carrier": {"charge_before": 1, "captures": "hole", "zero_phonon_line_eV": 0.64, "relaxation_energy_eV": 0.12, "mean_phonon_energy_meV": 12, "huang_rhys_factor": null, "classical_barrier_to_nonradiative_capture_eV": 0.58, "emission_peak_if_radiative_eV": 0.52, "emission_width_at_300_K_eV": 0.19}}, "ground_state": {"method": "r²SCAN+rVV10", "program": "our DFT code", "energy_above_hull_meV_per_atom": 34, "magnetic_order": "none"}, "notes_on_the_results": {"notes": ["Aligned by the mean electrostatic potential, HSE06's valence-band top lies 0.37 eV below r²SCAN+rVV10's, and its conduction-band bottom 0.23 eV above r²SCAN+rVV10's, whose gap is 0.59 eV with the supercell's settings. These values leave out spin–orbit coupling, which narrows the ground state's gap by 0.12 eV. Unless it is said below, a deep level stays put while those edges move, so its depth changes by that edge's shift.", "It isn't clear whether one of its orbitals shifts with a band edge from r²SCAN to HSE06, which leaves its donor level (between 0.85 and 1.19 eV below the conduction-band bottom), its acceptor level (between 0.24 and 0.77 eV above the valence-band top), its formation energy and its level (−1/−2) unsettled.", "At a charge of +2, one Ga atom nearby moves 1.0 Å away from the site, and then has 2 Se at 2.39 to 2.41 Å, 1 Te at 2.57 Å and 1 Ag at 2.81 Å, while one other Ga atom moves 0.6 Å away from the site. At a charge of −1, with one unpaired electron and 49% of the atoms' spin on two Ga, one Se and one Ag, one Ag atom nearby moves 1.3 Å towards the site, and then has 2 Ga at 2.58 to 2.70 Å, 1 Te at 3.03 Å and 1 Se at 3.08 Å. At a charge of −2, one Ag atom nearby moves 1.4 Å towards the site, and then has 2 Ga at 2.57 to 2.86 Å, 1 Cu at 2.84 Å, 1 Se at 2.96 Å and 1 Te at 3.02 Å.", "These energies put the crystal 34 meV per atom above its competing phases of other formulas, so it is taken as level with them, which narrows the chemical potentials' range or fixes them.", "At a charge of +1 the defect can capture a hole from the valence-band top, which frees 0.64 eV. The atoms then move, by 10.0 amu^½ Å in mass-weighted distance, and give 0.12 eV to phonons, so the emission peaks at 0.52 eV. By the forces that set off that motion, the phonons' mean energy is 12 meV, and so the Huang–Rhys factor is 9.6. That makes the band 0.09 eV wide at half its height in the cold, and 0.19 eV at 300 K. The two states' parabolas cross 0.58 eV up, which is the classical barrier to capture without light. Any error in HSE06's gap passes into these energies. This capture is at the level (+2/+1), 0.64 eV above the valence-band top and 0.55 eV below the conduction-band bottom. That isn't among the levels above, since the state at a charge of +1 misses being stable by 0.40 eV where it comes nearest. In that state, with one unpaired electron and 45% of the atoms' spin on one Ga, one Cu and one Te, one Ga atom nearby moves 1.5 Å away from the site, and then has 2 Se at 2.47 to 2.50 Å, 1 Cu at 2.61 Å, 1 Ag at 2.71 Å and 1 Te at 2.73 Å, while one other Ga atom moves 1.1 Å away from the site. Stiff modes rule the phonons' mean energy, and far softer ones the atoms' motion, so that Huang–Rhys factor can't be trusted. In our tests in GaN, this method's emission peaks were 0.15 to 0.9 eV too low.", "The closed shell at a charge of 0 came out unstable beside a stable open one, from whose structure it wasn't started. So a lower form or spin of it may have been missed, and its energy and levels aren't settled. That charge may be the lowest in mid-gap, so the energy there isn't settled.", "These numbers aren't settled, and are only for information. The charges that came out stable are +2, −1 and −2. With the Fermi level at the valence-band top, the formation energy came out at 2.40 eV at a charge of 0 and 2.43 eV at −1. Counted from the valence-band top, the runs put the level (+2/−1) at 0.24 eV and the level (−1/−2) at 0.93 eV. In mid-gap the formation energy came out at 1.84 eV.", "Its structure at a charge of 0 isn't described here, and may differ by bonds that are broken or made. Only the nearest neighbours are listed, so longer bonds may be left out."]}, "run_times": {"this_property": ["Our DFT code, r²SCAN single point, 2 runs (8 atoms): 11 s (48 k-points) and 45 s (200 k-points) on 4 vCPUs (Intel Xeon).", "Our DFT code, r²SCAN single point with band energies, 3 runs (8 atoms): from 13 s (112 k-points, bands at 4 k-points) to 39 s (120 k-points, bands at 180 k-points) on 4 vCPUs, summing to 75 s.", "Our DFT code, HSE06 single point with band energies (8 atoms, 75 k-points, bands at 2 k-points): 1.9 min on 16 vCPUs (Intel Xeon 6975P-C).", "Our DFT code, r²SCAN DFPT Γ-point phonons, permittivity and Born charges with their ground state (8 atoms, 200 k-points, further k-points of its own for the field's response): 2.9 min on 16 vCPUs (AMD EPYC).", "pydefect, finite-size charge corrections, 16 runs: 1 to 3 s each on 4 vCPUs, summing to 34 s.", "Its runs, timed or not, include those on the perfect crystal, and any on an element, but not those behind its hull of competing phases."]}}